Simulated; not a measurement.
{"series": "Wet etching by H₃PO₄, with 3 further water molecules: Si(CH₃)₂R–OSiH₃", "what_changes": "the group R on the centre", "about": "These values are gathered from the members' own records, and the series may have further members that aren't given here. A pair of members is compared in the methods that have both. The methods disagree on it if two put it in opposite orders, each by more than any stated margin, and it's otherwise too close to tell if one is within that margin. Signs are counted likewise. A percentage is null where the mean size is within the margin. Agreement between methods doesn't show that they're right.", "quantities": [{"quantity": "the free-energy barrier at 25 °C, in kJ/mol, as the largest rise from the separate reactants, their complex or an intermediate", "methods_and_checks": ["Each cluster is a free molecule, whose name gives the bond that breaks after a dash, or as atoms 1 and 2 of its SMILES, and one step's rate isn't a film's etch rate. The functionals' values are def2-TZVPD single points by PySCF 2.15.1, in SMD water unless another continuum is named, on B3LYP-D4's structures, which a learned potential proposed, and with B3LYP-D4's vibrations. Any CCSD(T) is Psi4 1.11's DLPNO, with MP2's correction to the basis limit and ωB97M-V's solvation. The separate reactants are the cluster alone, and the etchant with its waters, each at 1 mol/L but for water, which is pure. Every method's barrier is along the path whose top is the lowest found by ωB97M-V, though it may start from a minimum beside that path, and every method's highest free energy is on that same path, which needn't be the lowest by the other methods. These calculations missed their check against measurements. ωB97M-V's barriers are 13 kJ/mol (17%) off on average for molecules in water, and order 49 of 53 clearly different pairs rightly, but its differences are about as far off as the measured ones are large. Against films' etch rates it's 27 kJ/mol (30%) off for Si, Ge and their compounds, and 44 (54%) too low for metals' oxides. It orders only 24 of 35 clear pairs of films rightly, and wrongly makes nitride faster than silica in dilute HF, and Ge slower than Si in H₂O₂."], "members": [{"member": "SiH(CH₃)₂–OSiH₃", "note": "Direct.", "ωB97M-V": 88.7, "PBE0-D3(BJ)": 88.7, "r²SCAN-D4": 87.1, "LC-ωPBE-D3(BJ)": 86.6, "ωB97M-V in C-PCM": 94.7}, {"member": "Si(CH₃)₃–OSiH₃", "note": "Direct.", "ωB97M-V": 104.7, "PBE0-D3(BJ)": 105.0, "r²SCAN-D4": 103.8, "LC-ωPBE-D3(BJ)": 104.4, "ωB97M-V in C-PCM": 112.3}, {"member": "Si(C(CH₃)₃)(CH₃)₂–OSiH₃", "note": "Direct.", "ωB97M-V": 127.9, "PBE0-D3(BJ)": 134.0, "r²SCAN-D4": 132.3, "LC-ωPBE-D3(BJ)": 131.5, "ωB97M-V in C-PCM": 136.5}, {"member": "Si(CH=CH₂)(CH₃)₂–OSiH₃", "note": "Direct.", "ωB97M-V": 96.6, "PBE0-D3(BJ)": 96.9, "r²SCAN-D4": 95.6, "LC-ωPBE-D3(BJ)": 94.8, "ωB97M-V in C-PCM": 105.6}, {"member": "Si(CH₂CH₂CF₃)(CH₃)₂–OSiH₃", "note": "Direct.", "ωB97M-V": 104.2, "PBE0-D3(BJ)": 105.8, "r²SCAN-D4": 103.6, "LC-ωPBE-D3(BJ)": 104.4, "ωB97M-V in C-PCM": 111.0}, {"member": "Si(CH₂Cl)(CH₃)₂–OSiH₃", "note": "Direct.", "ωB97M-V": 103.0, "PBE0-D3(BJ)": 103.1, "r²SCAN-D4": 100.7, "LC-ωPBE-D3(BJ)": 102.9, "ωB97M-V in C-PCM": 107.4}], "agreement": {"margin": 4.0, "all methods": {"on_each_member's_sign": {"agree": 6, "disagree": 0}, "on_each_pair's_order": {"agree": 11, "disagree": 0, "too_close_to_tell": 4}}, "PBE0-D3(BJ) against ωB97M-V": {"on_each_member's_sign": {"agree": 6, "disagree": 0}, "on_each_pair's_order": {"agree": 12, "disagree": 0, "too_close_to_tell": 3}, "mean_difference": 1.4, "mean_absolute_difference_as_percent_of_the_mean_size": 1.3, "mean_absolute_difference_in_changes_between_members_as_percent_of_their_mean_size": 15.8}, "r²SCAN-D4 against ωB97M-V": {"on_each_member's_sign": {"agree": 6, "disagree": 0}, "on_each_pair's_order": {"agree": 12, "disagree": 0, "too_close_to_tell": 3}, "mean_difference": -0.333, "mean_absolute_difference_as_percent_of_the_mean_size": 1.7, "mean_absolute_difference_in_changes_between_members_as_percent_of_their_mean_size": 16.5}, "LC-ωPBE-D3(BJ) against ωB97M-V": {"on_each_member's_sign": {"agree": 6, "disagree": 0}, "on_each_pair's_order": {"agree": 12, "disagree": 0, "too_close_to_tell": 3}, "mean_difference": -0.0833, "mean_absolute_difference_as_percent_of_the_mean_size": 1.3, "mean_absolute_difference_in_changes_between_members_as_percent_of_their_mean_size": 15.7}, "ωB97M-V in C-PCM against ωB97M-V": {"on_each_member's_sign": {"agree": 6, "disagree": 0}, "on_each_pair's_order": {"agree": 11, "disagree": 0, "too_close_to_tell": 4}, "mean_difference": 7.07, "mean_absolute_difference_as_percent_of_the_mean_size": 6.8, "mean_absolute_difference_in_changes_between_members_as_percent_of_their_mean_size": 14.3}}}, {"quantity": "the path's highest free energy above the separate reactants at 25 °C, in kJ/mol", "methods_and_checks": ["Each cluster is a free molecule, whose name gives the bond that breaks after a dash, or as atoms 1 and 2 of its SMILES, and one step's rate isn't a film's etch rate. The functionals' values are def2-TZVPD single points by PySCF 2.15.1, in SMD water unless another continuum is named, on B3LYP-D4's structures, which a learned potential proposed, and with B3LYP-D4's vibrations. Any CCSD(T) is Psi4 1.11's DLPNO, with MP2's correction to the basis limit and ωB97M-V's solvation. The separate reactants are the cluster alone, and the etchant with its waters, each at 1 mol/L but for water, which is pure. Every method's barrier is along the path whose top is the lowest found by ωB97M-V, though it may start from a minimum beside that path, and every method's highest free energy is on that same path, which needn't be the lowest by the other methods. These calculations missed their check against measurements. ωB97M-V's barriers are 13 kJ/mol (17%) off on average for molecules in water, and order 49 of 53 clearly different pairs rightly, but its differences are about as far off as the measured ones are large. Against films' etch rates it's 27 kJ/mol (30%) off for Si, Ge and their compounds, and 44 (54%) too low for metals' oxides. It orders only 24 of 35 clear pairs of films rightly, and wrongly makes nitride faster than silica in dilute HF, and Ge slower than Si in H₂O₂."], "members": [{"member": "SiH(CH₃)₂–OSiH₃", "ωB97M-V": 88.7, "PBE0-D3(BJ)": 88.7, "r²SCAN-D4": 87.1, "LC-ωPBE-D3(BJ)": 86.6, "ωB97M-V in C-PCM": 94.7}, {"member": "Si(CH₃)₃–OSiH₃", "ωB97M-V": 104.7, "PBE0-D3(BJ)": 105.0, "r²SCAN-D4": 103.8, "LC-ωPBE-D3(BJ)": 104.4, "ωB97M-V in C-PCM": 112.3}, {"member": "Si(C(CH₃)₃)(CH₃)₂–OSiH₃", "ωB97M-V": 127.9, "PBE0-D3(BJ)": 134.0, "r²SCAN-D4": 132.3, "LC-ωPBE-D3(BJ)": 131.5, "ωB97M-V in C-PCM": 136.5}, {"member": "Si(CH=CH₂)(CH₃)₂–OSiH₃", "ωB97M-V": 96.6, "PBE0-D3(BJ)": 96.9, "r²SCAN-D4": 95.6, "LC-ωPBE-D3(BJ)": 94.8, "ωB97M-V in C-PCM": 105.6}, {"member": "Si(CH₂CH₂CF₃)(CH₃)₂–OSiH₃", "ωB97M-V": 104.2, "PBE0-D3(BJ)": 105.8, "r²SCAN-D4": 103.6, "LC-ωPBE-D3(BJ)": 104.4, "ωB97M-V in C-PCM": 111.0}, {"member": "Si(CH₂Cl)(CH₃)₂–OSiH₃", "ωB97M-V": 103.0, "PBE0-D3(BJ)": 103.1, "r²SCAN-D4": 100.7, "LC-ωPBE-D3(BJ)": 102.9, "ωB97M-V in C-PCM": 107.4}], "agreement": {"margin": 4.0, "all methods": {"on_each_member's_sign": {"agree": 6, "disagree": 0}, "on_each_pair's_order": {"agree": 11, "disagree": 0, "too_close_to_tell": 4}}, "PBE0-D3(BJ) against ωB97M-V": {"on_each_member's_sign": {"agree": 6, "disagree": 0}, "on_each_pair's_order": {"agree": 12, "disagree": 0, "too_close_to_tell": 3}, "mean_difference": 1.4, "mean_absolute_difference_as_percent_of_the_mean_size": 1.3, "mean_absolute_difference_in_changes_between_members_as_percent_of_their_mean_size": 15.8}, "r²SCAN-D4 against ωB97M-V": {"on_each_member's_sign": {"agree": 6, "disagree": 0}, "on_each_pair's_order": {"agree": 12, "disagree": 0, "too_close_to_tell": 3}, "mean_difference": -0.333, "mean_absolute_difference_as_percent_of_the_mean_size": 1.7, "mean_absolute_difference_in_changes_between_members_as_percent_of_their_mean_size": 16.5}, "LC-ωPBE-D3(BJ) against ωB97M-V": {"on_each_member's_sign": {"agree": 6, "disagree": 0}, "on_each_pair's_order": {"agree": 12, "disagree": 0, "too_close_to_tell": 3}, "mean_difference": -0.0833, "mean_absolute_difference_as_percent_of_the_mean_size": 1.3, "mean_absolute_difference_in_changes_between_members_as_percent_of_their_mean_size": 15.7}, "ωB97M-V in C-PCM against ωB97M-V": {"on_each_member's_sign": {"agree": 6, "disagree": 0}, "on_each_pair's_order": {"agree": 11, "disagree": 0, "too_close_to_tell": 4}, "mean_difference": 7.07, "mean_absolute_difference_as_percent_of_the_mean_size": 6.8, "mean_absolute_difference_in_changes_between_members_as_percent_of_their_mean_size": 14.3}}}, {"quantity": "the free energy of the whole reaction with the neutral reagent, between separate molecules with no explicit water at 25 °C, in kJ/mol", "methods_and_checks": ["Each cluster is a free molecule, whose name gives the bond that breaks after a dash, or as atoms 1 and 2 of its SMILES, and one step's rate isn't a film's etch rate. The functionals' values are def2-TZVPD single points by PySCF 2.15.1, in SMD water unless another continuum is named, on B3LYP-D4's structures, which a learned potential proposed, and with B3LYP-D4's vibrations. Any CCSD(T) is Psi4 1.11's DLPNO, with MP2's correction to the basis limit and ωB97M-V's solvation. The separate reactants are the cluster alone, and the etchant with its waters, each at 1 mol/L but for water, which is pure.", "Against eight measured equilibria, ωB97M-V's net reactions are 28 kJ/mol (109%) too favourable for the four in which HF replaces a borate's OH, and 6 (47%) off on average for the rest."], "members": [{"member": "SiH(CH₃)₂–OSiH₃", "ωB97M-V": 2.6, "PBE0-D3(BJ)": 3.0, "r²SCAN-D4": 4.4, "LC-ωPBE-D3(BJ)": 1.7, "CCSD(T)": 3.6, "ωB97M-V in C-PCM": 5.6}, {"member": "Si(CH₃)₃–OSiH₃", "ωB97M-V": -2.2, "PBE0-D3(BJ)": -2.0, "r²SCAN-D4": -0.6, "LC-ωPBE-D3(BJ)": -3.4, "CCSD(T)": -1.2, "ωB97M-V in C-PCM": 0.9}, {"member": "Si(C(CH₃)₃)(CH₃)₂–OSiH₃", "ωB97M-V": -1.8, "PBE0-D3(BJ)": -2.3, "r²SCAN-D4": -0.3, "LC-ωPBE-D3(BJ)": -3.5, "CCSD(T)": -0.9, "ωB97M-V in C-PCM": 4.2}, {"member": "Si(CH=CH₂)(CH₃)₂–OSiH₃", "ωB97M-V": -0.2, "PBE0-D3(BJ)": -0.4, "r²SCAN-D4": 2.4, "LC-ωPBE-D3(BJ)": -1.5, "CCSD(T)": 1.5, "ωB97M-V in C-PCM": 5.0}, {"member": "Si(CH₂CH₂CF₃)(CH₃)₂–OSiH₃", "ωB97M-V": 3.8, "PBE0-D3(BJ)": 3.7, "r²SCAN-D4": 5.3, "LC-ωPBE-D3(BJ)": 2.2, "CCSD(T)": 5.3, "ωB97M-V in C-PCM": 11.4}, {"member": "Si(CH₂Cl)(CH₃)₂–OSiH₃", "ωB97M-V": 3.7, "PBE0-D3(BJ)": 3.6, "r²SCAN-D4": 5.0, "LC-ωPBE-D3(BJ)": 2.3, "CCSD(T)": 4.8, "ωB97M-V in C-PCM": 6.6}], "agreement": {"margin": 4.0, "all methods": {"on_each_member's_sign": {"agree": 0, "disagree": 0, "too_close_to_tell": 6}, "on_each_pair's_order": {"agree": 4, "disagree": 0, "too_close_to_tell": 11}}, "PBE0-D3(BJ) against ωB97M-V": {"on_each_member's_sign": {"agree": 0, "disagree": 0, "too_close_to_tell": 6}, "on_each_pair's_order": {"agree": 6, "disagree": 0, "too_close_to_tell": 9}, "mean_difference": -0.05, "mean_absolute_difference_as_percent_of_the_mean_size": null, "mean_absolute_difference_in_changes_between_members_as_percent_of_their_mean_size": null}, "r²SCAN-D4 against ωB97M-V": {"on_each_member's_sign": {"agree": 0, "disagree": 0, "too_close_to_tell": 6}, "on_each_pair's_order": {"agree": 6, "disagree": 0, "too_close_to_tell": 9}, "mean_difference": 1.72, "mean_absolute_difference_as_percent_of_the_mean_size": null, "mean_absolute_difference_in_changes_between_members_as_percent_of_their_mean_size": null}, "LC-ωPBE-D3(BJ) against ωB97M-V": {"on_each_member's_sign": {"agree": 0, "disagree": 0, "too_close_to_tell": 6}, "on_each_pair's_order": {"agree": 6, "disagree": 0, "too_close_to_tell": 9}, "mean_difference": -1.35, "mean_absolute_difference_as_percent_of_the_mean_size": null, "mean_absolute_difference_in_changes_between_members_as_percent_of_their_mean_size": null}, "CCSD(T) against ωB97M-V": {"on_each_member's_sign": {"agree": 0, "disagree": 0, "too_close_to_tell": 6}, "on_each_pair's_order": {"agree": 6, "disagree": 0, "too_close_to_tell": 9}, "mean_difference": 1.2, "mean_absolute_difference_as_percent_of_the_mean_size": null, "mean_absolute_difference_in_changes_between_members_as_percent_of_their_mean_size": null}, "ωB97M-V in C-PCM against ωB97M-V": {"on_each_member's_sign": {"agree": 0, "disagree": 0, "too_close_to_tell": 6}, "on_each_pair's_order": {"agree": 4, "disagree": 0, "too_close_to_tell": 11}, "mean_difference": 4.63, "mean_absolute_difference_as_percent_of_the_mean_size": null, "mean_absolute_difference_in_changes_between_members_as_percent_of_their_mean_size": null}}}]}